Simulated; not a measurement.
{"step": "W((CH3)3CN)(N(CH3)2)* → W((CH3)3CN)* + N(CH3)2*", "face": "tetragonal WSi₂(112)", "about": "Part of a network of reactions for the thermal atomic layer deposition of WSi2 on itself. The slab was cut from the crystal at rev-vdW-DF2's lattice (a = 3.226, c = 7.858 Å), and is 8.4 Å thick, with its lowest 57% of atoms held and Si outermost. In rev-vdW-DF2 it had the lowest surface energy of 19 endings of 9 low-index faces that aren't polar, each in its smallest cell, at chemical potentials midway between those of the film's equilibria with its two neighbouring solids. In rev-vdW-DF2's tests of this slab with Cl, CO and an adatom, a finer k-mesh than the energies' moved an energy of adsorption by up to 0.005 eV (0.3%), a wider cell (where the site was the same) by 0.04 eV (2.4%), and more held layers by 0.09 eV (5.5%), where the percentages are of those energies' mean size. Its outer atoms shift off their symmetric places, in patterns that lie within 0.02 eV a cell of one another. The film is taken to be this form of the crystal, though it may grow in another, or be amorphous.", "method": "Plane-wave PAW DFT in our DFT code. rev-vdW-DF2 made the structures and vibrations, from starts that learned potentials proposed, and r²SCAN+rVV10, optB88-vdW and RPBE are single points on those structures. optB88-vdW is close kin to rev-vdW-DF2, so their agreement shows little, and RPBE has no dispersion, so it binds large fragments too weakly. A star marks what is adsorbed. Each fragment is alone in its cell on a clean face, where a film that grows is crowded and rough. Energies are electronic, with no zero-point energy unless they say so. The slab is W24Si60, with its lowest 48 atoms held, in a cell of 1.24 nm² by 27.5 Å, with a dipole correction. Its k-mesh is 2×2 shifted for structures and 3×3 for energies, which are extrapolated from a Gaussian smearing of 0.2 eV. Each energy had a search for lower electronic states. rev-vdW-DF2's also tested for a magnet, and the other methods have spin only where it found one. Wavenumbers are with the slab held still, so by the reduced mass the stretch of a bond to one of its atoms is too low, by up to about half where that atom is much the lighter. Reactants and products are each at their lowest found, and apart, from runs that aren't among those timed here. Atoms count as bonded within 1.22 times the sum of their covalent radii plus 0.1 Å, and hollows of different stacking aren't told apart.", "search": "The learned potential PET-MAD began 18 scans and 40 guesses with the bonds half made, and refined the lowest, which it also tried at 24 other places. Another learned potential climbed from 32 copies of the lowest tops. DFT tried 3 of the lowest paths, and a lower one may exist. Moves between sites and conformers are taken to be faster than the step. One calculator jumped between all these structures, which is the likely cause of any warning on its trajectory's energy.", "known_errors": ["Against 15 barriers of small molecules on Ru, Rh, Ir and NiAl, derived from measurements (three are those of functionals that match molecular beams, one of them RPBE), the mean absolute error was 0.41 eV (46% of the mean size) in rev-vdW-DF2, 0.50 (55%) in r²SCAN+rVV10, 0.35 (39%) in optB88-vdW and 0.16 (18%) in RPBE. On average rev-vdW-DF2 put the 7 from the gas 0.56 eV (77%) too low, the 5 splittings on the surface 0.29 eV (31%) too low and the 3 recombinations 0.28 eV (22%) too high. In rev-vdW-DF2, 29 differences between them of over 0.2 eV (0.87 on average) were 58% off, and 86% had the right sign. So rev-vdW-DF2 missed our pass mark (0.2 eV and 25%, with differences under 50% off and 85% right in sign). RPBE met it. Trends between faces are barely tested. No measured case had a halogen, a precursor or a large ligand, or was on Mo or a silicide.", "In all 26 whole reactions that were checked against tabulated enthalpies (of metal halides, carbonyls and RuO₄), all four methods put the way from the gaseous precursor to the film too far uphill, by a mean 1.6 to 1.9 eV a molecule (47% to 57% of the mean size). Their spread doesn't show this error, and how it's shared among the steps is unknown.", "A random 162 steps were searched again on PET-MAD alone, about three times as hard and from another seed. In rev-vdW-DF2 its top was over 0.1 eV lower (about 14% of a typical barrier) in 24, and that much higher in 11. Only 10 of the lower ones were converged saddles that lead to the products, and those were at most 0.5 eV lower.", "As a test of the program alone, VASP made r²SCAN+rVV10 single points on the same structures for 1099 steps of smaller fragments without spin. Its barriers differed from our DFT code's by a mean 0.004 eV (0.6% of their mean size), and by at most 0.03."], "outcome": "The top is a saddle that was converged on DFT's forces, with a negative curvature along its mode. DFT relaxations from its two sides gave the structures before and after it. Those could stop at 0.05 eV/Å, so either may be a shelf and no true minimum.", "top_above_the_reactants_eV": {"rev-vdW-DF2": 0.53, "r²SCAN+rVV10": 0.63, "optB88-vdW": 0.5, "RPBE": 0.27, "range": "0.36 eV, 75% of their mean size (0.13 eV without RPBE)"}, "reaction_energy_eV": {"rev-vdW-DF2": 0.0, "r²SCAN+rVV10": 0.01, "optB88-vdW": 0.0, "RPBE": -0.54, "range": "0.55 eV, 400% of their mean size (0.01 eV without RPBE)", "signs": "too near zero to tell"}, "rates": {"about": "By transition-state theory, at kT/h over the highest in free energy of the top and the two sides, with no tunnelling, diffusion or count of equivalent paths. Where two fragments meet, a constant is per site, and is to be multiplied by both coverages. The adsorbate's atoms vibrate harmonically on a rigid slab, with imaginary modes and those under 50 cm⁻¹ raised to that, which understates the entropy of what is loosely bound.", "°C": [200, 300, 400], "forward": {"rev-vdW-DF2_zero_point_change_to_the_top_eV": -0.04, "rev-vdW-DF2_prefactor_over_the_top_at_300_°C_per_s": "1.9e+13", "log10_rate_constant_per_s": {"rev-vdW-DF2": [8.0, 9.0, 9.7], "r²SCAN+rVV10": [6.9, 8.1, 8.9], "optB88-vdW": [8.2, 9.2, 9.8], "RPBE": [10.8, 11.2, 11.6], "range": [3.9, 3.1, 2.7], "range_without_RPBE": [1.3, 1.1, 0.9]}}, "backward": {"rev-vdW-DF2_zero_point_change_to_the_top_eV": -0.01, "rev-vdW-DF2_prefactor_over_the_top_at_300_°C_per_s": "7.7e+11", "log10_rate_constant_per_s": {"rev-vdW-DF2": [6.4, 7.4, 8.0], "r²SCAN+rVV10": [5.5, 6.6, 7.4], "optB88-vdW": [6.6, 7.6, 8.2], "RPBE": [3.4, 4.9, 5.9], "range": [3.2, 2.7, 2.3], "range_without_RPBE": [1.1, 1.0, 0.8]}}}, "in_rev-vdW-DF2": {"apart": {"W((CH3)3CN)(N(CH3)2)*": "W to 5 Si and 2 W; N to 1 Si", "W((CH3)3CN)*": "W to 5 Si and 2 W", "N(CH3)2*": "N to 1 Si"}, "along_the_path": {"before": {"eV_against_the_top_on_the_structures_mesh": -0.5, "parting_W1–N20_Å": 2.27, "bonded": "W to 5 Si and 2 W; N to 1 Si"}, "top": {"eV_against_the_top_on_the_structures_mesh": 0.0, "parting_W1–N20_Å": 3.1, "bonded": "W to 5 Si and 2 W; N to 1 Si"}, "after": {"eV_against_the_top_on_the_structures_mesh": -0.09, "parting_W1–N20_Å": 3.55, "bonded": "W to 5 Si and 2 W; N to 1 Si"}}, "at_the_top": {"bonds_to_the_slab_Å": {"W1–Si(s)": [2.47, 2.5, 2.66, 2.66, 2.73], "W1–W(s)": [3.11, 3.33], "N20–Si(s)": [1.76]}, "own_bonds_Å": {"C2–C6": 1.54, "C6–C7": 1.54, "C6–C11": 1.54, "W1–N15": 1.78, "C6–N15": 1.43, "C16–N20": 1.45, "N20–C21": 1.45}, "bader_charge_e": -0.41, "bader_charges_e": {"W1": 0.89, "C2": 0.03, "C6": 0.41, "C7": 0.03, "C11": 0.03, "N15": -1.1, "C16": 0.34, "N20": -1.39, "C21": 0.34}, "work_function_eV": {"clean": 4.63, "with_it": 4.0}, "d_band_centre_of_the_bonded_atoms_when_clean_eV": -0.31, "largest_move_of_a_slab_atom_Å": 0.27, "wavenumbers_cm-1": "20i 22 43 53 87 96 106 113 124 143 179 183 206 216 261 268 271 273 278 292 347 350 500 510 528 555 788 894 897 931 938 1008 1010 1041 1065 1109 1129 1156 1187 1190 1236 1239 1334 1336 1367 1385 1406 1412 1416 1424 1428 1429 1431 1439 1441 1451 1461 2866 2874 2931 2936 2937 2942 2945 2998 3006 3009 3009 3011 3013 3016 3017", "structure_Å": "W1 0.00 0.00 0.80; C2 -0.01 -0.46 4.83; H3 -0.44 -1.43 4.53; H4 0.42 -0.56 5.83; H5 -0.82 0.28 4.86; C6 1.07 -0.03 3.82; C7 2.21 -1.07 3.78; H8 2.96 -0.78 3.04; H9 2.69 -1.15 4.77; H10 1.81 -2.06 3.50; C11 1.63 1.35 4.18; H12 2.08 1.33 5.18; H13 2.39 1.66 3.45; H14 0.82 2.10 4.18; N15 0.49 0.05 2.51; C16 -3.53 0.07 2.66; H17 -3.09 -0.10 3.65; H18 -3.60 -0.89 2.13; H19 -4.56 0.46 2.79; N20 -2.71 1.01 1.91; C21 -2.44 2.25 2.61; H22 -1.74 2.87 2.04; H23 -3.37 2.83 2.77; H24 -2.00 2.04 3.60; Si(s) -0.19 0.09 -1.85; W(s) 2.27 -0.67 -1.22; W(s) -0.97 2.51 -1.17; Si(s) -1.77 -1.53 -0.47; Si(s) 1.44 1.67 -0.32; Si(s) 0.69 -2.27 0.01; Si(s) -2.50 0.89 0.16"}}, "run_times": ["a search for a fragment's poses with the learned potential PET-MAD (108 atoms): 900 s on 16 vCPUs (AMD EPYC).", "a search for a step's saddles with the learned potential PET-MAD (108 atoms): 1,927 s on 16 vCPUs (Intel Xeon).", "rev-vdW-DF2 search for a saddle and its ends in our DFT code, with the learned potential PET-MAD choosing the steps, 2 runs (108 atoms): 577 to 658 s each on 16 vCPUs (AMD EPYC, Intel Xeon).", "rev-vdW-DF2 relaxation of a slab in our DFT code (84 atoms): 26 s on 16 vCPUs (AMD EPYC).", "rev-vdW-DF2 single point on a slab in our DFT code, with a search for lower electronic states, 3 runs (84 to 108 atoms): 15 to 298 s each on 16 vCPUs (AMD EPYC).", "r²SCAN+rVV10 single point on a slab in our DFT code, with a search for lower electronic states, 2 runs (84 to 108 atoms): 90 to 115 s each on 16 vCPUs (AMD EPYC).", "optB88-vdW single point on a slab in our DFT code, with a search for lower electronic states, 2 runs (84 to 108 atoms): 30 to 159 s each on 16 vCPUs (AMD EPYC, Intel Xeon).", "RPBE single point on a slab in our DFT code, with a search for lower electronic states, 2 runs (84 to 108 atoms): 39 to 116 s each on 16 vCPUs (Intel Xeon).", "searches for saddles and their ends with a learned potential, and not DFT (108 atoms): 18 s on one shared H100.", "rev-vdW-DF2 force constants of an adsorbate by finite differences in our DFT code, 4 runs (108 atoms): 434 to 1,130 s each on 16 vCPUs (AMD EPYC, Intel Xeon)."]}